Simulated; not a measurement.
{"formula": "Sc3Pd5Ag", "space_group": "P6_3/mcm", "property": "Bader charges", "method": {"name": "r²SCAN, with Bader's analysis of the density", "program": "our DFT code", "known_error": "In our tests on over 100 crystals, our DFT code's and VASP's mean charges of an element differed by 0.01 e in the median, and by about 0.3 e at most, in perchlorates, where our DFT code's match a calculation with all the electrons."}, "notes": ["Sites are numbered by element in the order of the structure's list, and are given only where an element's atoms differ by 0.05 e or more.", "A Bader charge is not an oxidation state: in a salt it's usually smaller, and in an alloy it also counts how the atoms share the space.", "Our own script averages the atoms' charges, and gives any maximum of the density on a bond between two like atoms of a non-metal or metalloid to those atoms.", "Electrons between the atoms, as in an electride, count as an atom's unless the density has a maximum there."], "structure": {"cell": {"a": 7.981, "c": 5.518}, "sites": [["Sc", "6g", 0.3566, 0, 0.25], ["Pd", "4d", "1/3", "2/3", 0], ["Pd", "6g", 0.6832, 0, 0.25], ["Ag", "2b", 0, 0, 0]], "relaxed_in": "r²SCAN", "starting_structure": "a calculated one from the Alexandria database"}, "values": {"mean_charges_e": {"Sc": 1.66, "Pd": -0.93, "Ag": -0.31}, "charges_of_unlike_sites_e": {"Pd1": -0.79, "Pd2": -1.03}, "mean_basin_volumes_Å3": {"Sc": 10.3, "Pd": 20.6, "Ag": 18.4}}, "ground_state": {"method": "r²SCAN", "program": "our DFT code", "energy_above_hull_meV_per_atom": 35, "magnetic_order": "none"}, "run_times": {"this_property": ["Our DFT code, r²SCAN single point with Bader charges (18 atoms, 441 k-points): 22 s on 16 vCPUs (Intel Xeon)."]}}